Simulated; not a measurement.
{"formula": "Na2Gd2Ti3O10", "space_group": "I4/mmm", "property": "surface energy and band edges", "of": {"face": "(1 0 1)", "terminations": ["half a plane of O, with TiO at 0.25 Å, O at 0.51 Å, TiO at 0.77 Å, O at 1.03 Å and Na at 1.34 Å beneath it as cut", "half a plane of O, with TiO at 0.27 Å, O at 0.53 Å and Na at 0.83 Å beneath it as cut"]}, "method": {"name": "r²SCAN on a slab", "program": "dft"}, "notes": ["The cut leaves half of one plane on each side, and a face that ends in a whole plane can have very different values.", "The slab's two sides differ, so its energy and stress are their means, and any pair of numbers is in the order of the terminations.", "The slab is bare and stoichiometric. A learned potential (PET-OMat, with Tb for Gd) chose its cut and starting positions, from which r²SCAN relaxed it, with its middle held.", "The remaining notes are on the crystal's structure and ground state.", "The gap in r²SCAN is typically 20 to 30% too narrow, by our tests.", "r²SCAN can choose the wrong magnetic order, or give one to a crystal that really has none."], "caution": "Some of these results are doubtful; see the notes after them.", "values": {"mean_surface_energy_J_per_m2": null, "ionisation_energy_eV": null, "electron_affinity_eV": null}, "structure": {"cell": {"a": 3.796, "c": 28.355}, "sites": [["Na", "4e", 0, 0, 0.2878], ["Gd", "4e", 0, 0, 0.4245], ["Ti", "2a", 0, 0, 0], ["Ti", "4e", 0, 0, 0.146], ["O", "4c", 0, 0.5, 0], ["O", "4e", 0, 0, 0.0675], ["O", "4e", 0, 0, 0.2077], ["O", "8g", 0, 0.5, 0.1306]], "relaxed_in": "r²SCAN", "starting_structure": "a calculated one from the Materials Project", "slab": {"atoms": 102, "thickness_A": 11.3, "surface_cell": {"a": 7.59, "b": 14.43, "gamma": 97.6}}}, "ground_state": {"method": "r²SCAN", "program": "dft", "energy_above_hull_meV_per_atom": 77, "magnetic_order": "antiferromagnetic"}, "notes_on_the_results": {"notes": ["More than 3.5 Å below the face, neighbouring atoms move 0.6 Å against each other as the slab relaxes, so it may no longer be a piece of this crystal. So its figures are unreliable, and none is given as a value.", "The cut breaks 14.7 Gd–O (2.46 to 2.86 Å), 11.1 Na–O (2.69 to 2.99 Å) and 7.4 Ti–O (1.90 to 2.23 Å) bonds per nm², for the two new faces together."], "on_the_method": {"known_error": "None applies, since it gives no value."}}, "run_times": {"this_property": ["The learned potential PET-OMat, first guess at the structure, which DFT may not use (34 atoms): 9 s on 4 vCPUs (AMD EPYC).", "The learned potential PET-OMat, screening and relaxations of candidate slabs, 6 runs: from 7 s (at most 96 atoms) to 11 min (at most 200 atoms, 8 faces) on 16 vCPUs (AMD EPYC), summing to 24 min.", "r²SCAN relaxation in a fixed cell, 7 runs (spin-polarised, cell with vacuum): from 18 s (34 atoms, 9 k-points, 4 steps) to 30 min (170 atoms, 6 k-points, 18 steps) on 16 vCPUs (Intel Xeon), summing to 58 min.", "r²SCAN single point, 2 runs (34 atoms, spin-polarised, cell with vacuum): 34 s (9 k-points) and 71 s (16 k-points) on 4 vCPUs (Intel Xeon).", "r²SCAN single point, 11 runs (spin-polarised): from 24 s (34 atoms, 32 k-points) to 11 min (170 atoms, 6 k-points, cell with vacuum) on 16 vCPUs (Intel Xeon), summing to 52 min.", "r²SCAN single point with band energies, 3 runs (spin-polarised, cell with vacuum): from 2.0 min (68 atoms, 16 k-points, bands at 28 k-points) to 18 min (170 atoms, 6 k-points, bands at 17 k-points) on 16 vCPUs (Intel Xeon), summing to 35 min.", "r²SCAN single point with band energies (34 atoms, 20 k-points, bands at 1 k-point, spin-polarised): 59 s on 4 vCPUs (Intel Xeon).", "HSE06 single point, 2 runs (34 atoms, spin-polarised): 95 s (20 k-points) and 4.0 min (9 k-points, cell with vacuum) on 16 vCPUs (Intel Xeon).", "Together these used 47 vCPU-hours.", "These runs were for 4 cuts of its faces together."]}}